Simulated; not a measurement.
{"formula": "Ba3SrTe4", "space_group": "Cmmm", "property": "band gap", "method": {"name": "HSE06, without phonons or spin–orbit coupling, but for the values that name the coupling", "program": "dft", "known_error": "In our tests on 150 semiconductors to which it gave 1 to 4 eV, HSE06 missed the measured gap by 0.3 eV on average, and was up to about 1 eV too narrow in ionic ones."}, "notes": ["The change that spin–orbit coupling makes to the gap is from HSE06 made self-consistent with it.", "In our tests on 16 gaps under 4 eV, HSE06 with the coupling was 0.2 eV narrower than measured on average, and it can be 1 eV narrower in an ionic crystal.", "Coordinates of k are in the reciprocal axes of the conventional cell."], "values": {"band_gap_eV": 2.31, "gap_type": "direct", "valence_top_at": "Γ", "conduction_bottom_at": "Γ", "least_direct_gap_eV": 2.31, "band_gap_with_spin_orbit_eV": 2.01, "least_direct_gap_with_spin_orbit_eV": 2.01}, "structure": {"cell": {"a": 9.805, "b": 13.864, "c": 4.901}, "sites": [["Ba", "2a", 0, 0, 0], ["Ba", "4f", 0.25, 0.25, 0.5], ["Sr", "2b", 0.5, 0, 0], ["Te", "4h", 0.2585, 0, 0.5], ["Te", "4i", 0, 0.2543, 0]], "relaxed_in": "r²SCAN+rVV10", "starting_structure": "a calculated one from the Alexandria database"}, "ground_state": {"method": "r²SCAN+rVV10", "program": "dft", "energy_above_hull_meV_per_atom": 9, "band_gap_eV": 1.92, "band_gap_with_spin_orbit_eV": 1.65, "magnetic_order": "none"}, "notes_on_the_results": {"notes": ["The conduction bands are as low at the zone-boundary point k = (0, 1, 0.5), to within 0.01 eV."]}, "run_times": {"this_property": ["HSE06 single point with band energies, 2 runs (8 atoms): 11 s (12 k-points, bands at 1 k-point) and 26 s (45 k-points, bands at 3 k-points) on 16 vCPUs (AMD EPYC).", "HSE06+SOC single point with band energies (8 atoms, 12 k-points, bands at 1 k-point): 66 s on 16 vCPUs (AMD EPYC).", "Together these used 27 vCPU-minutes."]}}